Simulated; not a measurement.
{"title": "The resistivity that dilute F adds to Ag", "method": "Plane-wave PAW DFT in our DFT code, at 570 eV with a Fermi–Dirac smearing of 0.1 eV. In a small cell of 64 sites, r²SCAN relaxed each defect from one or more shaken starts with no symmetry, and the lowest end was searched for lower electronic and magnetic states in each functional but LAK, which is run without spin, and only where r²SCAN finds no moment. A moment that gains under 0.01 eV is dropped. That form, and up to two within 0.2 eV of it, were then relaxed with their symmetry held in a large cell of 216 sites at the crystal's own lattice, which chose between them. The resistivity is that of a lone defect in the infinite metal, to all orders in the large cell's self-consistent potential (on 3×3×3 k-points), and is averaged over its equivalent sites and orientations. One at.% is one defect for each 100 of the crystal's atoms. PBEsol, RPBE and LAK take the same structure, scaled to their own volume of the crystal. It's the cold, dilute limit, with no phonons, clusters or Kondo effect, and with no spin–orbit coupling unless that is named.", "our tests": "In our r²SCAN tests on about ten symmetric defects in six good metals, a denser mesh or a smearing of 0.04 eV changed the resistivity by at most 2%, and a cell of half the size by at most 4% (or 5% for one very weak scatterer). On 28 impurities' places, about twice as many fresh starts of the same kinds found nothing lower by more than about 0.01 eV, but other kinds of start often did. The functionals' spread is no bound on the error. Every guest between the sites also had a separate search, which began with it in a host atom's place. That found a lower form for about one in twelve, all in compounds, and their records give that form or tell of it. About half of all the guests between the sites also had a wider search in VASP, which led to a form lower than ours for about 4% of them, so some of the rest probably have one too. Where H, B, C, N, O, F, P, S, Cl or Ar stands for a host atom, it was also searched from farther off that site. That found a lower form or pair at about one site in five, as their records say. Other guests had that search only in a few roomy hosts. About 600 of the searched sites also had a wider search in VASP, which led to a still lower form or pair at about 4% of them, so some of the rest probably have one too.", "lab check": "This method passed its lab check on elemental metals. The main method differed from the measured residual resistivities of 67 solutes and vacancies, in 12 elemental metals, by 30% on average, where our limit for passing is 35%. The 6 vacancies were off by a factor of 1.6 on average (5 too high), and the 12 solutes in cobalt by a factor of 1.6 on average (11 too low). The worst was a magnetic solute, too low by a factor of 4.9 in r²SCAN, but within a quarter in three other functionals. The main method differed from 6 less certain values, among them Ru's only two, by a factor of 2.3 on average. We found no measurement for Rh, Ir or a compound.", "host": {"formula": "Ag", "structure": "fcc", "space group": "Fm-3m (225)", "a, b and c in r²SCAN, Å": [4.105, 4.105, 4.105]}, "defects": [{"defect": "F between the sites", "the added resistivity in the dilute limit, in µΩ·cm per at.%, as a mean over directions": {"r²SCAN": 3.5, "PBEsol": 3.34, "RPBE": 3.46, "LAK": 3.29}, "the methods' range, as % of their mean": 6, "that resistivity from the small cell, in r²SCAN": {"relaxed": 3.41}, "the relaxed defect, in r²SCAN": {"nearest atoms' distances from it, Å (and those of their sites in the perfect crystal)": ["6 Ag at 2.32 (2.05)"], "largest move of a host atom, Å": 0.27, "swelling of the crystal at a fixed number of sites, Å³, from the stress": 18.7, "Bader charge, e": -0.77}, "search": {"starts": 4, "of which ended in this form": 3, "next lowest ends, in r²SCAN": [{"eV higher, in the small cell": 0.26, "nearest atoms": {"Ag": 4}, "shortest distance, Å": 2.17}]}}, {"defect": "F on the Ag site", "the added resistivity in the dilute limit, in µΩ·cm per at.%, as a mean over directions": {"r²SCAN": 4.66, "PBEsol": 4.74, "RPBE": 4.61, "LAK": 4.32}, "the methods' range, as % of their mean": 9, "that resistivity from the small cell, in r²SCAN": {"relaxed": 4.64, "with the host's atoms left on their sites": 4.65}, "the relaxed defect, in r²SCAN": {"nearest atoms' distances from it, Å (and those of their sites in the perfect crystal)": ["4 Ag at 2.61 (2.60)", "4 Ag at 2.92 (2.94)", "4 Ag at 3.21 (3.24)"], "largest move of a host atom, Å": 0.03, "distance from the site's middle, Å": 0.45, "swelling of the crystal at a fixed number of sites, Å³, from the stress": -3.3, "Bader charge, e": -0.76}, "search": {"starts": 4, "of which ended in this form": 4}}], "where it sits": {"about": "Each place's energy over the lowest one's, in eV, with any host atom that it replaces returned to the crystal. Vibrations are left out, and this doesn't say how much dissolves.", "between the sites": {"r²SCAN": 0.38, "PBEsol": 0.61, "RPBE": 0.41}, "on the Ag site": {"r²SCAN": 0.0, "PBEsol": 0.0, "RPBE": 0.0}}, "series": ["The resistivity of F between the sites in conductors for wiring", "The resistivity of foreign atoms between the sites of Ag", "The resistivity of F in place of an atom in conductors for wiring", "The resistivity of foreign atoms on the Ag site of Ag"], "structures, in r²SCAN": {"crystal": {"primitive vectors, Å": [[0.0, 2.0523, 2.0523], [2.0523, 0.0, 2.0523], [2.0523, 2.0523, 0.0]], "atoms, Å": ["Ag 0 0 0"], "supercell, in primitive vectors": [[6, 0, 0], [0, 6, 0], [0, 0, 6]]}, "F between the sites": {"place in the crystal, Å": [2.052, 2.052, 2.052], "nearest atoms, from there": ["F 0 0 0", "Ag 0 0 -2.322", "Ag 0 -2.322 0", "Ag 2.322 0 0", "Ag -2.322 0 0", "Ag 0 2.322 0", "Ag 0 0 2.322", "Ag -2.054 -2.054 -2.054", "Ag 2.054 2.054 -2.054", "Ag 2.054 -2.054 2.054", "Ag 2.054 2.054 2.054", "Ag -2.054 -2.054 2.054", "Ag -2.054 2.054 -2.054", "Ag -2.054 2.054 2.054", "Ag 2.054 -2.054 -2.054"]}, "F on the Ag site": {"place in the crystal, Å": [0.0, 0.0, 0.0], "nearest atoms, from there": ["F 0 0.451 0", "Ag -2.033 -2.037 0", "Ag 0 -2.037 2.033", "Ag 0 -2.037 -2.033", "Ag 2.033 -2.037 0", "Ag 2.04 -0.006 2.04", "Ag -2.04 -0.006 -2.04", "Ag -2.04 -0.006 2.04", "Ag 2.04 -0.006 -2.04", "Ag 2.058 2.049 0", "Ag 0 2.049 -2.058", "Ag 0 2.049 2.058", "Ag -2.058 2.049 0", "Ag 0 -4.096 0", "Ag 0 -0.003 4.099", "Ag -4.099 -0.003 0", "Ag 4.099 -0.003 0", "Ag 0 -0.003 -4.099", "Ag 0 4.114 0"]}}, "run_times": ["r²SCAN relaxation of the perfect crystal in our DFT code (1 atoms): 7 s on 8 vCPUs (AMD EPYC).", "r²SCAN relaxations from several starts, without symmetry, in our DFT code, 2 runs (64 to 65 atoms): 1,425 to 1,427 s each on 16 vCPUs (Intel Xeon, Intel Xeon 6975P-C).", "r²SCAN search for lower electronic states in our DFT code, 2 runs (64 to 65 atoms): 737 to 855 s each on 16 vCPUs (AMD EPYC 9755, Intel Xeon 6975P-C).", "PBEsol stresses of the perfect crystal, for its volume, in our DFT code (1 atoms): 8 s on 8 vCPUs (AMD EPYC).", "PBEsol search for lower electronic states in our DFT code, 2 runs (64 to 65 atoms): 299 to 543 s each on 16 vCPUs (Intel Xeon).", "RPBE stresses of the perfect crystal, for its volume, in our DFT code (1 atoms): 8 s on 8 vCPUs (AMD EPYC).", "RPBE search for lower electronic states in our DFT code, 2 runs (64 to 65 atoms): 154 to 489 s each on 16 vCPUs (AMD EPYC).", "r²SCAN relaxation in our DFT code, 2 runs (216 to 217 atoms): 286 to 1,958 s each on 16 vCPUs (Intel Xeon, Intel Xeon Platinum 8488C).", "r²SCAN residual resistivity in our DFT code, 4 runs (64 to 217 atoms): 55 to 595 s each on 16 vCPUs (Intel Xeon, Intel Xeon 6975P-C, Intel Xeon Platinum 8488C).", "PBEsol residual resistivity in our DFT code (217 atoms): 471 s on 16 vCPUs (Intel Xeon 6975P-C).", "RPBE residual resistivity in our DFT code (217 atoms): 276 s on 16 vCPUs (AMD EPYC 9R45).", "LAK stresses of the perfect crystal, for its volume, in our DFT code (1 atoms): 7 s on 8 vCPUs (AMD EPYC).", "LAK residual resistivity in our DFT code (217 atoms): 666 s on 16 vCPUs (Intel Xeon 6975P-C).", "r²SCAN single point on the perfect supercell in our DFT code, 2 runs (64 to 216 atoms): 25 to 30 s each on 16 vCPUs (AMD EPYC, Intel Xeon).", "PBEsol single point on the perfect supercell in our DFT code (216 atoms): 34 s on 16 vCPUs (AMD EPYC).", "RPBE single point on the perfect supercell in our DFT code (216 atoms): 40 s on 16 vCPUs (AMD EPYC).", "r²SCAN stresses of the perfect crystal, for its volume, in our DFT code (1 atoms): 6 s on 8 vCPUs (AMD EPYC).", "r²SCAN residual resistivity in our DFT code, in which at least one calculation stopped for want of memory: 652 s on 16 vCPUs (Intel Xeon 6975P-C).", "r²SCAN residual resistivity in our DFT code (216 atoms): 26 s on one H100.", "PBEsol residual resistivity in our DFT code, in which at least one calculation stopped for want of memory: 481 s on 16 vCPUs (Intel Xeon).", "PBEsol residual resistivity in our DFT code (216 atoms): 29 s on one H100.", "RPBE residual resistivity in our DFT code, in which at least one calculation stopped for want of memory: 629 s on 16 vCPUs (AMD EPYC 9755).", "RPBE residual resistivity in our DFT code (216 atoms): 26 s on one H100.", "LAK residual resistivity in our DFT code, in which at least one calculation stopped for want of memory: 751 s on 16 vCPUs (AMD EPYC 9755).", "LAK residual resistivity in our DFT code (216 atoms): 33 s on one H100."]}